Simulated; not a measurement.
{"formula": "C12H17PS", "space_group": "P1", "property": "orbital make-up of the electronic states", "method": {"name": "r²SCAN+rVV10, with Löwdin's projections of the states", "program": "our DFT code", "known_error": "In our tests on 61 crystals, our DFT code and VASP agreed within 0.05 eV on a centre and 1 point on a share nine times in ten, but another choice of orbitals often changes a share by 10 to 60% of itself, and typically moves a centre by 0.1 eV, or by 0.3 for an early metal's d and 0.7 for a metal's p."}, "notes": ["Our DFT code projects the states on free atoms' orbitals, made orthogonal by Löwdin's method, and our own script averages over energy, so counts and shares are approximate.", "A shell's centre is the mean energy of the middle 80% of its filled states, over all its element's atoms, and its marks are the means around their 10% and 90% points. Its count includes its share of the bonds, so a formally empty shell has one too.", "Energies are from the valence-band top, and states are counted down to −12 eV, or −17 for C 2p, P 3p and S 3p. A shell may have gaps between its marks, so its centre is a mean and needn't be a level. Weight in a distant band can pull a mark far out, and the centre too.", "The shares of the highest filled and the lowest empty state are means over any states that are degenerate with them. Those within 0.3 eV can differ, since a flatter band nearby can outweigh that state.", "The rest of the states lies in shells that aren't named, such as most elements' outer s, or in no orbital, as between the atoms.", "The remaining notes are on the crystal's structure and ground state.", "In a crystal of molecules, the gap in r²SCAN+rVV10 was typically 35 to 45% narrower than by G₀W₀ in our tests."], "values": {"filled_shells": {"C 2p": {"electrons_per_atom": 3.2, "centre_eV": null, "lower_mark_eV": null, "upper_mark_eV": -1.8}, "H 1s": {"electrons_per_atom": 0.7, "centre_eV": -5.24, "lower_mark_eV": -10.1, "upper_mark_eV": -2.6}, "P 3p": {"electrons_per_atom": 2.7, "centre_eV": null, "lower_mark_eV": null, "upper_mark_eV": -2.5}, "S 3p": {"electrons_per_atom": 4.7, "centre_eV": -0.93, "lower_mark_eV": -4.3, "upper_mark_eV": -0.1}}, "shares_within_0.3_eV_of_the_valence_band_top_percent": {"S 3p": 79, "C 2p": 14, "H 1s": 2, "the rest": 4}, "shares_within_0.3_eV_of_the_conduction_band_bottom_percent": {"C 2p": 83, "P 3p": 4, "H 1s": 2, "S 3p": 1, "the rest": 9}, "shares_of_the_highest_filled_state_percent": {"S 3p": 77, "C 2p": 17, "H 1s": 3, "the rest": 4}, "shares_of_the_lowest_empty_state_percent": {"C 2p": 82, "P 3p": 4, "H 1s": 2, "S 3p": 1, "the rest": 10}}, "structure": {"cell": {"a": 7.013, "b": 8.947, "c": 9.89, "alpha": 75.68, "beta": 84.7, "gamma": 83.24}, "sites": [["C", "1a", 0, 0, 0], ["C", "1a", 0.0164, 0.5415, 0.6759], ["C", "1a", 0.0241, 0.9619, 0.7655], ["C", "1a", 0.1187, 0.1974, 0.221], ["C", "1a", 0.1412, 0.4745, 0.5668], ["C", "1a", 0.1313, 0.1002, 0.3723], ["C", "1a", 0.1493, 0.3667, 0.2037], ["C", "1a", 0.1599, 0.9292, 0.3691], ["C", "1a", 0.1863, 0.046, 0.9801], ["C", "1a", 0.2098, 0.0071, 0.7457], ["C", "1a", 0.2901, 0.0497, 0.8522], ["C", "1a", 0.3259, 0.9102, 0.2607], ["C", "1a", 0.3424, 0.7604, 0.2125], ["C", "1a", 0.5042, 0.6452, 0.8673], ["C", "1a", 0.625, 0.2219, 0.418], ["C", "1a", 0.6446, 0.3734, 0.3432], ["C", "1a", 0.6431, 0.1807, 0.5616], ["C", "1a", 0.6653, 0.5336, 0.8251], ["C", "1a", 0.6824, 0.4835, 0.412], ["C", "1a", 0.6817, 0.2902, 0.6307], ["C", "1a", 0.7004, 0.4429, 0.5562], ["C", "1a", 0.8455, 0.5072, 0.9089], ["C", "1a", 0.9194, 0.9592, 0.8926], ["C", "1a", 1.0113, 0.4378, 0.8245], ["H", "1a", 0.003, 0.1276, 0.4366], ["H", "1a", 0.0277, 0.8935, 0.341], ["H", "1a", 0.0627, 0.6537, 0.6786], ["H", "1a", 0.0359, 0.4204, 0.2649], ["H", "1a", 0.1017, 0.3603, 0.5658], ["H", "1a", 0.1504, 0.4283, 0.8695], ["H", "1a", 0.1271, 0.5496, 0.4621], ["H", "1a", 0.1472, 0.4322, 0.095], ["H", "1a", 0.1935, 0.8538, 0.4711], ["H", "1a", 0.2124, 0.748, 0.1649], ["H", "1a", 0.255, 0.1309, 0.4161], ["H", "1a", 0.2927, 0.4617, 0.5896], ["H", "1a", 0.2931, 0.0084, 0.6476], ["H", "1a", 0.2877, 0.3764, 0.2414], ["H", "1a", 0.365, 0.6619, 0.3018], ["H", "1a", 0.3831, 0.6631, 0.8011], ["H", "1a", 0.4337, 0.0872, 0.8374], ["H", "1a", 0.4641, 0.7548, 0.1359], ["H", "1a", 0.4609, 0.9182, 0.305], ["H", "1a", 0.4518, 0.5984, 0.9753], ["H", "1a", 0.5526, 0.7589, 0.8589], ["H", "1a", 0.6089, 0.4215, 0.8391], ["H", "1a", 0.5984, 0.1363, 0.3628], ["H", "1a", 0.6299, 0.4047, 0.2312], ["H", "1a", 0.6305, 0.062, 0.6192], ["H", "1a", 0.6968, 0.6024, 0.3552], ["H", "1a", 0.6966, 0.2547, 0.7425], ["H", "1a", 0.7731, 0.9273, 0.9086], ["H", "1a", 0.8178, 0.4317, 1.0125], ["H", "1a", 0.8804, 0.6182, 0.9237], ["H", "1a", 0.9147, 0.9975, 0.0976], ["H", "1a", 0.9598, 0.9298, 0.6823], ["H", "1a", 0.986, 0.3201, 0.8214], ["H", "1a", 0.978, 0.1886, 0.1847], ["P", "1a", 0.2994, 0.0906, 0.1213], ["P", "1a", 0.7591, 0.588, 0.6409], ["S", "1a", 0.5408, 0.1856, 0.0584], ["S", "1a", 0.6859, 0.8, 0.535]], "relaxed_in": "r²SCAN+rVV10", "starting_structure": "a measured one from the Crystallography Open Database"}, "ground_state": {"method": "r²SCAN+rVV10", "program": "our DFT code", "energy_above_hull_meV_per_atom": 76, "magnetic_order": "none"}, "notes_on_the_results": {"notes": ["Part of C 2p lies far down, among the s bands, which pull its lower mark down to −10.6 eV, and can pull its centre too, which comes out at −4.97 eV, so neither is given as a value.", "Part of P 3p lies far down, among the s bands, which pull its lower mark down to −12.9 eV, and can pull its centre too, which comes out at −5.81 eV, so neither is given as a value.", "The remaining notes are on the crystal's structure and ground state.", "Its volume ends 6% smaller than in the measured structure from which it began. The calculation leaves out thermal and zero-point expansion."]}, "run_times": {"this_property": ["Our DFT code, r²SCAN+rVV10 single point with density of states (62 atoms, 36 k-points, 336-point k-mesh for the density of states): 4.2 min on 16 vCPUs (AMD EPYC)."]}}